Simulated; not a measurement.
{"formula": "TlCdScF6", "space_group": "Imma", "property": "relaxed structure and formation energy", "method": {"name": "r²SCAN", "program": "our DFT code", "known_error": "On oxides and halides in our tests, it missed measured formation enthalpies by 0.07 eV per atom and volumes by 1% on average. Its competing phases and elements may have used any of our builds. Put on one zero, their energies agreed within 0.13 meV per atom in nine of ten, but about one magnetic run in fifty ended in another state."}, "notes": ["A learned potential took the relaxation's first steps, and DFT finished it. No distortion of lower symmetry was looked for, except any that an order of spins or orbitals brings, so the crystal may be unstable against one.", "The values with spin–orbit coupling rest on a further run, with no atom moved. All the others leave it out. In our tests on six compounds, our DFT code and VASP differed by 0.01 eV per atom on average in the coupling's effect on the formation energy.", "The hull is built from a list of measured and predicted phases of these elements, in the same method. Most of those were relaxed by a learned potential and then loosely by DFT, which in a few left the potential's cell as it was.", "In our tests the cohesive energies of 22 transition metals missed by 0.4 eV per atom on average, and a compound carries its elements' errors in proportion.", "Without spin–orbit coupling, which lowers free atoms of Tl, Pb, Bi and Po, the cohesive energy is too high.", "A label such as F1 counts that element's sites, in the structure's order.", "Our list of phases has no other structure of this formula, so none was compared.", "The gap of a halide in r²SCAN is typically 25 to 35% too narrow, by our tests.", "With spin–orbit coupling a gap in r²SCAN is usually too narrow, so it needn't be nearer the real one than the gap without."], "structure": {"cell": {"a": 7.609, "b": 7.831, "c": 11.23}, "sites": [["Tl", "4e", 0, 0.25, 0.5697], ["Cd", "4c", 0.25, 0.25, 0.25], ["Sc", "4a", 0, 0, 0], ["F", "4e", 0, 0.25, 0.348], ["F", "4e", 0, 0.25, 0.9541], ["F", "16j", 0.1907, 0.0441, 0.1191]], "relaxed_in": "r²SCAN", "before_relaxation": {"source": "a calculated one from the Alexandria database", "space_group": "Imma", "cell": {"a": 7.758, "b": 7.955, "c": 11.241}, "sites": [["Tl", "4e", 0, 0.25, 0.5799], ["Cd", "4c", 0.25, 0.25, 0.25], ["Sc", "4a", 0, 0, 0], ["F", "4e", 0, 0.25, 0.3507], ["F", "4e", 0, 0.25, 0.9579], ["F", "16j", 0.1879, 0.0391, 0.1216]]}}, "values": {"formation_energy_eV_per_atom": -3.113, "energy_above_hull_meV_per_atom": 56, "cohesive_energy_eV_per_atom": 4.5, "band_gap_eV": 5.21, "gap_is_direct": false, "least_direct_gap_eV": 5.23, "density_g_per_cm3": 4.72, "volume_Å3_per_atom": 18.59, "magnetic_order": "none", "formation_energy_with_spin_orbit_eV_per_atom": -3.089, "band_gap_with_spin_orbit_eV": 4.94, "least_direct_gap_with_spin_orbit_eV": 4.95, "dimensions_of_bonding": 3, "is_polar": false, "nearest_neighbours_Å": {"Sc–F": 2.0, "Cd–F": 2.2, "Tl–F": 2.49}, "neighbours": {"Tl": "1 F at 2.49 Å [4 more F at 3.34 Å]", "Cd": "6 F (2 at 2.20 and 4 at 2.23 Å) [CdF₆ octahedron, angles 81 to 99°]", "Sc": "6 F (4 at 2.00 and 2 at 2.02 Å) [ScF₆ octahedron]", "F1": "2 Cd at 2.20 Å (120° apart) and 1 Tl at 2.49 Å", "F2": "2 Sc at 2.02 Å (151° apart)", "F3": "1 Sc at 2.00 Å and 1 Cd at 2.23 Å (Sc–F–Cd 135°)"}, "shortest_distances_of_other_pairs_Å": {"Cd–Cd": 3.8, "Sc–Sc": 3.92, "Cd–Sc": 3.92}, "lowest_mixture_of_other_formulas": [{"formula": "TlScF4", "space_group": "C2/c", "share_of_atoms": 0.667, "formation_energy_eV_per_atom": -3.505, "structure_is_from": "Alexandria"}, {"formula": "CdF2", "space_group": "Fm-3m", "share_of_atoms": 0.333, "formation_energy_eV_per_atom": -2.495, "structure_is_from": "the Materials Project"}], "energy_above_that_mixture_meV_per_atom": 56}, "notes_on_the_results": {"notes": ["Through its 6 F, Cd shares corners with 2 Cd (Cd–F–Cd 120°) and 4 Sc. Through its 6 F, Sc shares corners with 4 Cd and 2 Sc (Sc–F–Sc 151°). That count leaves out Tl.", "The formation energy is relative to hcp Tl, hcp Cd, hcp Sc (ferromagnetic in r²SCAN, unlike the real metal; the moments lower that metal by about 40 meV per Sc atom) and F₂ molecules.", "No moments survive from a start with parallel spins.", "The band gap is indirect, from the zone-boundary point k = (0, 0, 1) to a point near k = (0, 0.73, 0). At their nearest, the two edges' k-points lie 0.21 Å⁻¹ apart. The least direct gap lies at a point near k = (0, 0.22, 1). Here k is in the reciprocal axes of the conventional cell."]}, "run_times": {"relaxation_and_ground_state": ["The learned potential PET-MAD, first guess at the structure, which DFT may not use (18 atoms): 13 s on 4 vCPUs (AMD EPYC).", "Our DFT code, r²SCAN single point, 2 runs (18 atoms, 3×3×3 k-mesh): 9 s and 19 s (spin-polarised) on 4 vCPUs (Intel Xeon).", "Our DFT code, r²SCAN relaxation (18 atoms, 3×3×3 k-mesh, 7 steps): 31 s on 4 vCPUs (Intel Xeon).", "Our DFT code, r²SCAN relaxation (18 atoms, 5×5×5 k-mesh, 2 steps): 13 s on 16 vCPUs (Intel Xeon).", "Our DFT code, r²SCAN single point with band energies (18 atoms, 3×3×3 k-mesh, bands at 58 k-points): 13 s on 16 vCPUs (Intel Xeon).", "Our DFT code, r²SCAN single point with band energies (18 atoms, 3×3×3 k-mesh, bands at 13 k-points): 13 s on 4 vCPUs (Intel Xeon).", "Our DFT code, r²SCAN+SOC single point with band energies, 2 runs (18 atoms, 3×3×3 k-mesh): 10 s (bands at 11 k-points) and 24 s (with a search for the band edges over many further k-points) on 16 vCPUs (Intel Xeon).", "Together these used 22 vCPU-minutes."]}}